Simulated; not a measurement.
{"formula": "C24H24MnN2O8", "space_group": "P-1", "property": "orbital make-up of the electronic states", "method": {"name": "r²SCAN+rVV10, with Löwdin's projections of the states", "program": "our DFT code", "known_error": "In our tests on 61 crystals, our DFT code and VASP agreed within 0.05 eV on a centre and 1 point on a share nine times in ten, but another choice of orbitals often changes a share by 10 to 60% of itself, and typically moves a centre by 0.1 eV, or by 0.3 for an early metal's d and 0.7 for a metal's p."}, "notes": ["Our DFT code projects the states on free atoms' orbitals, made orthogonal by Löwdin's method, and our own script averages over energy, so counts and shares are approximate.", "A shell's centre is the mean energy of the middle 80% of its filled states, over all its element's atoms, and its marks are the means around their 10% and 90% points. Its count includes its share of the bonds, so a formally empty shell has one too.", "Energies are from the valence-band top, and states are counted down to −12 eV. A shell may have gaps between its marks, so its centre is a mean and needn't be a level. Weight in a distant band can pull a mark far out, and the centre too.", "The shares of the highest filled and the lowest empty state are means over any states that are degenerate with them. Those within 0.3 eV can differ, since a flatter band nearby can outweigh that state.", "The rest of the states lies in shells that aren't named, such as most elements' outer s, or in no orbital, as between the atoms. Most metals' empty p shells aren't projected on, so their neighbours' counts and shares take in part of that weight.", "The remaining notes are on the crystal's structure and ground state.", "Without a U, the gap in r²SCAN+rVV10 of a compound with moments on an open d shell can be several times too narrow.", "r²SCAN+rVV10 can choose the wrong magnetic order, or give one to a crystal that really has none."], "caution": "Some of these results are doubtful; see the notes after them.", "values": {"filled_shells": {"N 2p": {"electrons_per_atom": 3.3, "centre_eV": -5.53, "lower_mark_eV": -9.2, "upper_mark_eV": -3.0}, "H 1s": {"electrons_per_atom": 0.6, "centre_eV": -7.74, "lower_mark_eV": -10.8, "upper_mark_eV": -4.8}, "Mn 3d": {"electrons_per_atom": 5.2, "centre_eV": -1.84, "lower_mark_eV": -4.9, "upper_mark_eV": -0.1}, "C 2p": {"electrons_per_atom": 2.6, "centre_eV": -6.34, "lower_mark_eV": -10.3, "upper_mark_eV": -2.8}, "O 2p": {"electrons_per_atom": 4.9, "centre_eV": -5.17, "lower_mark_eV": -9.2, "upper_mark_eV": -2.5}}, "shares_within_0.3_eV_of_the_valence_band_top_percent": {"Mn 3d": 63, "N 2p": 14, "O 2p": 10, "C 2p": 3, "H 1s": 2, "the rest": 8}, "shares_within_0.3_eV_of_the_conduction_band_bottom_percent": {"C 2p": 77, "N 2p": 12, "O 2p": 6, "Mn 3d": 1, "H 1s": 1, "the rest": 4}, "shares_of_the_highest_filled_state_percent": {"Mn 3d": 63, "N 2p": 15, "O 2p": 10, "C 2p": 3, "H 1s": 1, "the rest": 8}, "shares_of_the_lowest_empty_state_percent": {"C 2p": 75, "N 2p": 14, "O 2p": 5, "Mn 3d": 2, "the rest": 3}, "other_spins_edge_below_the_valence_band_top_eV": 1.77, "other_spins_edge_above_the_conduction_band_bottom_eV": 0.01, "top_and_bottom_have_opposite_spins": true}, "structure": {"cell": {"a": 6.18, "b": 6.853, "c": 13.381, "alpha": 96.53, "beta": 96.31, "gamma": 112.64}, "sites": [["N", "2i", 0.1834, 0.1226, 0.1615], ["H", "2i", -0.0058, 0.6196, 0.3607], ["H", "2i", 0.013, 0.1097, 0.3899], ["H", "2i", 0.1427, 0.9567, 0.7922], ["H", "2i", 0.1096, 0.6686, 0.9222], ["H", "2i", 0.1621, 0.347, 0.9066], ["H", "2i", 0.157, 0.6849, 0.5437], ["H", "2i", 0.1516, 0.194, 0.5331], ["H", "2i", 0.2582, 0.7584, 0.0334], ["H", "2i", 0.2861, 0.7091, 0.69], ["H", "2i", 0.318, 0.2558, 0.7143], ["H", "2i", 0.3871, 0.2925, 0.916], ["H", "2i", 0.4741, 0.7904, 0.8683], ["Mn", "1a", 0, 0, 0], ["C", "2i", 0.0469, 0.0983, 0.2342], ["C", "2i", 0.1371, 0.1373, 0.3369], ["C", "2i", 0.1817, 0.6614, 0.3856], ["C", "2i", 0.2246, 0.6457, 0.2007], ["C", "2i", 0.2751, 0.699, 0.4883], ["C", "2i", 0.3269, 0.6799, 0.3115], ["C", "2i", 0.3391, 0.2311, 0.5544], ["C", "2i", 0.3818, 0.2064, 0.3699], ["C", "2i", 0.4183, 0.1916, 0.1916], ["C", "2i", 0.4317, 0.2661, 0.6571], ["C", "2i", 0.4776, 0.7652, 0.7068], ["C", "2i", 0.4825, 0.2461, 0.4791], ["O", "2i", -0.0007, 0.4429, 0.8238], ["O", "2i", 0.1968, 0.802, 0.9714], ["O", "2i", 0.2483, 0.2809, 0.9475], ["O", "2i", 0.3686, 0.7115, 0.1401]], "relaxed_in": "r²SCAN+rVV10", "starting_structure": "a measured one from the Crystallography Open Database"}, "ground_state": {"method": "r²SCAN+rVV10", "program": "our DFT code", "energy_above_hull_meV_per_atom": 146, "magnetic_order": "ferromagnetic", "kind_of_order_is_decided_in_this_method": false}, "notes_on_the_results": {"notes": ["What a shell has below the lowest energy that is counted, as in the 2s bands of N, O and F, is left out, so its count can be short. That limit may run through a band here, so the marks and centres of H 1s and C 2p may depend on it.", "The remaining notes are on the crystal's structure and ground state.", "Its volume ends 6% smaller than in the measured structure from which it began. The calculation leaves out thermal and zero-point expansion.", "The magnetic order is undecided, since the lowest states are too close to rank with confidence."]}, "run_times": {"this_property": ["Our DFT code, r²SCAN+rVV10 single point with density of states (59 atoms, 60 k-points, 450-point k-mesh for the density of states, spin-polarised): 4.7 min on 16 vCPUs (AMD EPYC)."]}}